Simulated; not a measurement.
{"formula": "RuCu4Zn5", "space_group": "Pmmm", "property": "relaxed structure and formation energy", "method": {"name": "r²SCAN", "program": "dft", "known_error": "On alloys and other crystals with few anions or none in our tests, it missed measured formation enthalpies by 0.05 eV per atom and volumes by 1.5% on average. Its competing phases and elements may have used any of our builds. Put on one zero, their energies agreed within 0.13 meV per atom in nine of ten, but about one magnetic run in fifty ended in another state."}, "notes": ["A learned potential took the relaxation's first steps, and DFT finished it. No distortion of lower symmetry was looked for, except any that an order of spins or orbitals brings, so the crystal may be unstable against one.", "The hull is built from a list of measured and predicted phases of these elements, in the same method. Most of those were relaxed by a learned potential and then loosely by DFT, which in a few left the potential's cell as it was.", "In our tests the cohesive energies of 22 transition metals missed by 0.4 eV per atom on average, and a compound carries its elements' errors in proportion.", "The states at the Fermi level are averaged over about 0.1 eV.", "A label such as Cu1 counts that element's sites, in the structure's order.", "The formation energy is relative to hcp Ru, fcc Cu and hcp Zn.", "Our list of phases has no other structure of this formula, so none was compared.", "The calculation leaves out spin–orbit coupling, which is strong on Ru, and can change or remove the moments, and with them the order and any gap.", "r²SCAN can give a metal moments that are too large, or that the real one lacks, and can choose the wrong order."], "caution": "Some of these results are doubtful; see the notes after them.", "structure": {"cell": {"a": 2.817, "b": 3.154, "c": 14.233}, "sites": [["Ru", "1a", 0, 0, 0], ["Cu", "2q", 0, 0, 0.2042], ["Cu", "2q", 0, 0, 0.401], ["Zn", "1h", 0.5, 0.5, 0.5], ["Zn", "2t", 0.5, 0.5, 0.106], ["Zn", "2t", 0.5, 0.5, 0.3035]], "relaxed_in": "r²SCAN", "before_relaxation": {"source": "a calculated one from the Alexandria database", "space_group": "P4/mmm", "cell": {"a": 3.02, "c": 14.468}, "sites": [["Ru", "1a", 0, 0, 0], ["Cu", "2g", 0, 0, 0.2023], ["Cu", "2g", 0, 0, 0.4005], ["Zn", "1d", 0.5, 0.5, 0.5], ["Zn", "2h", 0.5, 0.5, 0.1035], ["Zn", "2h", 0.5, 0.5, 0.3024]]}}, "values": {"formation_energy_eV_per_atom": -0.079, "energy_above_hull_meV_per_atom": 44, "cohesive_energy_eV_per_atom": 3.0, "band_gap_eV": 0.0, "states_at_fermi_level_per_eV_per_atom": 0.24, "unenhanced_sommerfeld_coefficient_mJ_per_K2_per_mol_of_atoms": 0.56, "density_g_per_cm3": 8.96, "volume_Å3_per_atom": 12.65, "magnetic_order": "antiferromagnetic", "kind_of_order_is_decided_in_this_method": true, "net_moment_μB_per_formula_unit": 0.0, "dimensions_of_bonding": 3, "is_polar": false, "nearest_neighbours_Å": {"Cu–Zn": 2.53, "Ru–Zn": 2.6}, "neighbours": {"Ru": "8 Zn at 2.60 Å, 4 Ru (2 at 2.82 and 2 at 3.15 Å) and 2 Cu at 2.91 Å", "Cu1": "8 Zn at 2.54 Å, 3 Cu (1 at 2.80 and 2 at 2.82 Å) and 1 Ru at 2.91 Å", "Cu2": "8 Zn (4 at 2.53 and 4 at 2.54 Å) and 4 Cu (1 at 2.80 and 3 at 2.82 Å)", "Zn1": "8 Cu at 2.54 Å and 4 Zn (2 at 2.80 and 2 at 2.82 Å)", "Zn2": "4 Cu at 2.54 Å, 4 Ru at 2.60 Å and 4 Zn (1 at 2.81, 2 at 2.82 and 1 at 3.02 Å)", "Zn3": "8 Cu (4 at 2.53 and 4 at 2.54 Å) and 4 Zn (1 at 2.80, 1 at 2.81 and 2 at 2.82 Å)"}, "lowest_mixture_of_other_formulas": [{"formula": "Cu3Zn", "space_group": "Pm-3m", "share_of_atoms": 0.463, "formation_energy_eV_per_atom": -0.076, "structure_is_by_analogy": true}, {"formula": "RuZn3", "space_group": "I4/mmm", "share_of_atoms": 0.4, "formation_energy_eV_per_atom": -0.175, "structure_is_from": "the Materials Project"}, {"formula": "Cu5Zn8", "space_group": "I-43m", "share_of_atoms": 0.137, "formation_energy_eV_per_atom": -0.126, "structure_is_from": "the Materials Project"}], "energy_above_that_mixture_meV_per_atom": 44}, "notes_on_the_results": {"notes": ["The crystal's relaxation began in space group P4/mmm with 10 atoms in the primitive cell, and didn't keep that symmetry.", "Against the structure on which the magnetic orders were first compared, the lowest one's relaxation strains the crystal by up to 6.0%.", "Its electrons could fill whole bands, but these overlap the next by at least 1.72 eV."]}, "run_times": {"relaxation_and_ground_state": ["The learned potential PET-MAD, first guess at the structure, which DFT may not use (10 atoms): 17 s on 4 vCPUs (AMD EPYC).", "r²SCAN single point, 13 runs: from 8 s (10 atoms, 288 k-points, light settings) to 49 s (20 atoms, 144 k-points, spin-polarised, light settings) on 4 vCPUs (AMD EPYC), summing to 5.8 min.", "r²SCAN single point, 16 runs (spin-polarised): from 14 s (20 atoms, 144 k-points, light settings) to 2.6 min (40 atoms, 288 k-points) on 16 vCPUs (AMD EPYC), summing to 11 min.", "r²SCAN relaxation, 13 runs (spin-polarised): from 10 s (10 atoms, 324 k-points, 2 steps) to 6.8 min (40 atoms, 288 k-points, 10 steps) on 16 vCPUs (AMD EPYC), summing to 18 min.", "r²SCAN single point, 2 runs (20 atoms, 144 k-points, spin-polarised, light settings): 76 s each on 4 vCPUs (AMD EPYC).", "r²SCAN single point with band energies (20 atoms, 392 k-points, bands at 173 k-points, spin-polarised): 59 s on 16 vCPUs (AMD EPYC).", "Together these used 8.5 vCPU-hours."]}}